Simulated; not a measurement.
{"series": "The ions of MMe3(OiPr), in the gas", "what_changes": "the central atom, M", "about": "These values are gathered from the members' own records, and the series may have further members that aren't given here. A pair of members is compared in the methods that have both. The methods disagree on it if two put it in opposite orders, each by more than any stated margin, and it's otherwise too close to tell if one is within that margin. Signs are counted likewise. A percentage is null where the mean size is within the margin. Agreement between methods doesn't show that they're right.", "quantities": [{"quantity": "the vertical ionisation energy, in eV", "methods_and_checks": ["Single points in PySCF, in a triple-zeta basis with diffuse functions (quadruple zeta for CCSD(T)), on ωB97X-D3(BJ) structures, with a shared spin–orbit shift and, unless the value is vertical, zero-point energy. A member may never have been made. The check that follows covers only the members that are marked as within it. On 58 measured vertical ionisation energies of main-group molecules (all closed-shell, and mostly halides, hydrides and organics), ωB97M-V is off by a mean of 0.14 eV (1.3%), which passes the limit of 3% that was set beforehand, as do its trends."], "members": [{"member": "SiMe3(OiPr)", "ωB97M-V": 9.56, "PBE0-D3(BJ)": 9.22, "r²SCAN-D4": 8.99, "B2GP-PLYP-D3(BJ)": 9.68, "CCSD(T)": 9.73}, {"member": "GeMe3(OiPr)", "ωB97M-V": 9.13, "PBE0-D3(BJ)": 8.84, "r²SCAN-D4": 8.64, "B2GP-PLYP-D3(BJ)": 9.23}, {"member": "SnMe3(OiPr)", "ωB97M-V": 8.95, "PBE0-D3(BJ)": 8.63, "r²SCAN-D4": 8.43, "B2GP-PLYP-D3(BJ)": 9.04}], "agreement": {"margin": 0.05, "all methods": {"on_each_member's_sign": {"agree": 3, "disagree": 0}, "on_each_pair's_order": {"agree": 3, "disagree": 0}}, "PBE0-D3(BJ) against ωB97M-V": {"on_each_member's_sign": {"agree": 3, "disagree": 0}, "on_each_pair's_order": {"agree": 3, "disagree": 0}, "mean_difference": -0.317, "mean_absolute_difference_as_percent_of_the_mean_size": 3.4, "mean_absolute_difference_in_changes_between_members_as_percent_of_their_mean_size": 8.2}, "r²SCAN-D4 against ωB97M-V": {"on_each_member's_sign": {"agree": 3, "disagree": 0}, "on_each_pair's_order": {"agree": 3, "disagree": 0}, "mean_difference": -0.527, "mean_absolute_difference_as_percent_of_the_mean_size": 5.7, "mean_absolute_difference_in_changes_between_members_as_percent_of_their_mean_size": 13.1}, "B2GP-PLYP-D3(BJ) against ωB97M-V": {"on_each_member's_sign": {"agree": 3, "disagree": 0}, "on_each_pair's_order": {"agree": 3, "disagree": 0}, "mean_difference": 0.103, "mean_absolute_difference_as_percent_of_the_mean_size": 1.1, "mean_absolute_difference_in_changes_between_members_as_percent_of_their_mean_size": 4.9}}}, {"quantity": "the adiabatic ionisation energy, in eV", "methods_and_checks": ["Single points in PySCF, in a triple-zeta basis with diffuse functions (quadruple zeta for CCSD(T)), on ωB97X-D3(BJ) structures, with a shared spin–orbit shift and, unless the value is vertical, zero-point energy. A member may never have been made. Each ion has the lowest form that any start reached. Other isomers weren't searched for, and may lie lower. The check that follows covers only the members that are marked as within it. On 34 measured adiabatic ionisation energies of main-group molecules (mostly small hydrides, halides and alkyls, and none of Ga, In, Sn or Zn), ωB97M-V is off by a mean of 0.16 eV (1.6%), which passes the limit of 3% that was set beforehand, as do its trends."], "members": [{"member": "SiMe3(OiPr)", "ωB97M-V": 9.08, "PBE0-D3(BJ)": 8.88, "r²SCAN-D4": 8.72, "B2GP-PLYP-D3(BJ)": 9.04, "CCSD(T)": 9.18}, {"member": "GeMe3(OiPr)", "ωB97M-V": 8.67, "PBE0-D3(BJ)": 8.47, "r²SCAN-D4": 8.37, "B2GP-PLYP-D3(BJ)": 8.76}, {"member": "SnMe3(OiPr)", "ωB97M-V": 8.39, "PBE0-D3(BJ)": 8.2, "r²SCAN-D4": 8.12, "B2GP-PLYP-D3(BJ)": 8.46}], "agreement": {"margin": 0.05, "all methods": {"on_each_member's_sign": {"agree": 3, "disagree": 0}, "on_each_pair's_order": {"agree": 3, "disagree": 0}}, "PBE0-D3(BJ) against ωB97M-V": {"on_each_member's_sign": {"agree": 3, "disagree": 0}, "on_each_pair's_order": {"agree": 3, "disagree": 0}, "mean_difference": -0.197, "mean_absolute_difference_as_percent_of_the_mean_size": 2.3, "mean_absolute_difference_in_changes_between_members_as_percent_of_their_mean_size": 1.4}, "r²SCAN-D4 against ωB97M-V": {"on_each_member's_sign": {"agree": 3, "disagree": 0}, "on_each_pair's_order": {"agree": 3, "disagree": 0}, "mean_difference": -0.31, "mean_absolute_difference_as_percent_of_the_mean_size": 3.6, "mean_absolute_difference_in_changes_between_members_as_percent_of_their_mean_size": 13.0}, "B2GP-PLYP-D3(BJ) against ωB97M-V": {"on_each_member's_sign": {"agree": 3, "disagree": 0}, "on_each_pair's_order": {"agree": 3, "disagree": 0}, "mean_difference": 0.04, "mean_absolute_difference_as_percent_of_the_mean_size": 0.8, "mean_absolute_difference_in_changes_between_members_as_percent_of_their_mean_size": 18.8}}}, {"quantity": "the peak of the total cross section for ionisation by electrons, in Å²", "methods_and_checks": ["The binary-encounter-Bethe (BEB) model, on PySCF's Hartree–Fock orbitals with its threshold moved to DFT's ionisation energy, or on G₀W₀'s levels from ωB97X-D3(BJ). Both have core potentials beyond Ne. On 13 measured peak cross sections of main-group molecules (etchants, CO2 and halides of Si, Ga, Ge and Sn), BEB on Hartree–Fock's levels is off by a mean of 1.54 Å² (20.6%), and it misses the limits that were set beforehand (20% in values, 50% in their differences, and 85% of those with the right sign). On those 13, BEB on G₀W₀'s levels is off by 22.7%, and misses the limits too. On 7 more (alcohols, oxides of nitrogen and C2H2), which are too few to judge, the two are off by 12.5% and 20.6%, or 16.1% and 19.5% with a rough value for SiMe4."], "members": [{"member": "SiMe3(OiPr)", "BEB on Hartree–Fock's levels": 20.8, "BEB on G₀W₀'s levels": 23.3}, {"member": "GeMe3(OiPr)", "BEB on Hartree–Fock's levels": 21.3, "BEB on G₀W₀'s levels": 23.8}, {"member": "SnMe3(OiPr)", "BEB on Hartree–Fock's levels": 22.0, "BEB on G₀W₀'s levels": 24.6}], "agreement": {"BEB on G₀W₀'s levels against BEB on Hartree–Fock's levels": {"on_each_member's_sign": {"agree": 3, "disagree": 0}, "on_each_pair's_order": {"agree": 3, "disagree": 0}, "mean_difference": 2.53, "mean_absolute_difference_as_percent_of_the_mean_size": 11.9, "mean_absolute_difference_in_changes_between_members_as_percent_of_their_mean_size": 8.3}}}, {"quantity": "the mean static electronic polarisability, in Å³", "methods_and_checks": ["ωB97M-V without its VV10 term, in PySCF, with all electrons in x2c-TZVPPall and diffuse functions. The polarisability is the electronic part alone, from the dipole in small static fields. The check that follows covers only the members that are marked as within it. On 16 measured polarisabilities (of hydrides, halides, three metallocenes and OsO4), ωB97M-V is off by a mean of 0.31 Å³ (3.6%), which passes the limit of 6% that was set beforehand, as do its trends."], "members": [{"member": "SiMe3(OiPr)", "ωB97M-V": 15.6}, {"member": "GeMe3(OiPr)", "ωB97M-V": 16.4}, {"member": "SnMe3(OiPr)", "ωB97M-V": 17.8}]}]}